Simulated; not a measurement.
{"material": "amorphous La₄₉Al₂₃Zr₁₆Sc₁₂ oxide", "nominal_atomic_percent": {"Al": 8.91, "La": 18.99, "O": 61.24, "Sc": 4.65, "Zr": 6.2}, "how_its_cells_were_made": "The learned potential PET-MAD-S 1.6 cooled 6 melts of about 98 atoms (starting temperature 3700 to 4300 K) at 81 to 95 K/ps, with its pressure corrected to DFT's, to 45% of their starting temperature, and then to 300 K in a few ps. VASP, in r²SCAN+rVV10 without spin, then relaxed each glass's atoms and volume at 0 K. Springs kept the hot anions from pairing. So fast a quench leaves more disorder than a real glass has, and the composition may really crystallise or unmix.", "cell": "Number 4 of 6. One cell's values scatter about the glass's.", "atoms_in_the_cell": {"Al": 9, "La": 19, "O": 60, "Sc": 4, "Zr": 6}, "structure": {"method": "A learned potential's quench, last relaxed in r²SCAN+rVV10 by our DFT code.", "cubic_cell_side_angstrom": 11.354, "positions_angstrom": {"Al": [[3.31, 0.23, 9.58], [1.3, 9.12, 2.5], [5.63, 9.02, 6.53], [2.33, 4.48, 5.46], [6.03, 4.97, 11.27], [1.8, 10.58, 6.76], [5.88, 0.46, 7.92], [9.37, 6.96, 8.46], [1.54, 9.53, 10.75]], "La": [[11.24, 7.31, 5.77], [0.85, 1.39, 2.93], [9.74, 10.91, 0.8], [6.76, 6.0, 7.03], [3.43, 7.71, 4.58], [6.92, 8.99, 3.04], [2.69, 7.43, 8.12], [4.09, 7.22, 1.08], [3.3, 3.57, 8.79], [5.84, 8.57, 9.86], [4.22, 0.51, 4.63], [6.44, 5.14, 3.46], [9.7, 3.53, 0.88], [4.31, 11.03, 1.28], [6.74, 2.16, 10.48], [10.85, 4.18, 8.51], [0.79, 6.34, 10.9], [9.61, 3.71, 4.84], [3.66, 3.34, 1.42]], "O": [[1.98, 0.49, 5.51], [0.17, 11.23, 7.37], [5.22, 7.36, 3.18], [9.92, 1.93, 9.6], [5.67, 9.18, 0.85], [3.31, 3.3, 6.3], [3.08, 10.33, 10.78], [2.88, 10.84, 8.08], [10.78, 1.3, 4.74], [5.05, 0.55, 9.48], [7.76, 7.67, 8.57], [4.84, 3.8, 10.62], [2.14, 6.17, 5.93], [8.56, 0.01, 3.11], [7.1, 8.36, 5.83], [5.58, 1.77, 1.19], [0.7, 3.78, 5.76], [1.16, 8.6, 0.82], [0.33, 10.83, 10.44], [11.11, 1.48, 0.91], [8.9, 10.98, 6.26], [5.67, 2.53, 4.0], [10.17, 6.15, 9.74], [5.89, 11.16, 3.1], [10.04, 2.47, 6.92], [7.58, 4.18, 11.21], [9.11, 10.47, 8.99], [7.38, 4.15, 5.64], [5.56, 4.13, 7.87], [1.78, 5.35, 8.82], [8.05, 6.75, 3.13], [5.04, 5.33, 5.33], [10.73, 6.01, 1.46], [2.23, 5.48, 1.25], [3.11, 1.33, 2.59], [10.59, 5.82, 4.14], [5.95, 6.62, 10.84], [1.67, 8.91, 6.32], [9.44, 5.78, 7.13], [0.12, 10.43, 2.79], [6.33, 10.13, 7.71], [8.22, 3.23, 2.93], [10.12, 8.36, 7.63], [4.94, 7.73, 7.5], [3.54, 7.68, 10.24], [0.27, 3.76, 10.75], [7.33, 1.4, 8.26], [2.52, 4.44, 3.7], [5.23, 5.03, 1.52], [3.01, 9.46, 2.75], [1.08, 7.55, 3.37], [8.18, 1.34, 0.79], [4.53, 9.62, 5.37], [11.25, 3.58, 2.76], [1.14, 2.39, 8.31], [9.9, 8.7, 4.41], [8.99, 8.85, 1.61], [0.97, 8.47, 9.45], [5.21, 1.31, 6.59], [2.66, 1.68, 10.41]], "Sc": [[0.55, 1.74, 10.37], [8.3, 9.34, 7.21], [9.87, 10.79, 4.45], [11.0, 9.86, 8.73]], "Zr": [[9.2, 0.94, 7.97], [0.87, 5.33, 2.85], [7.09, 1.5, 2.61], [0.68, 1.86, 6.41], [5.44, 3.34, 5.99], [9.81, 7.41, 2.72]]}}, "density": {"method": "The volume that VASP's r²SCAN+rVV10 gave after the learned potential's quench.", "known_error": "It was 4% from the measured density (root mean square) in 45 oxide glasses and dense films.", "g_per_cm3": 5.18}, "thermal_conductivity": {"method": "Calculated by the harmonic theory of Allen and Feldman, in r²SCAN+rVV10 without spin, by our plane-wave PAW DFT code. That relaxed the cell's atoms again at its volume, to 0.003 eV/Å, and found its force constants by perturbation theory, at 500 eV and Γ. They were interpolated to 4×4×4 wavevectors, with the long-ranged forces of the Born charges. A mode's diffusivity sums its couplings to the others by the heat flux, and we gave that sum's delta function a Gaussian's standard deviation of 1 meV, which is four spacings of the lower half of the modes. The modes have Bose–Einstein statistics, and the structure is frozen at every temperature. Anharmonicity, the long free paths of sound waves, any electrons' heat and a film's interfaces are left out.", "known_error": "It usually reads low, and it failed its check on films. For about 55 bulk oxide glasses at room temperature, it gave a median 0.8 of the measured value, and 0.65 to 1.1 for eight in ten. About a quarter of those were measured as diffusivities, which we multiplied by our own heat capacities. For 19 oxide and nitride films the median was 0.8 too, but that range was 0.5 to 1.6, and it predicted the changes between one laboratory's films no better than assuming none. In–Zn and In–Ga–Zn oxides read 0.45 to 0.75, and no oxide of Hf or Zr could be checked. Other temperatures are nearly unchecked, and the cold values can be much lower still, as Si₃N₄'s was at 100 K.", "at_300_k_w_per_m_k": 0.768, "along_x_y_and_z_at_300_k_w_per_m_k": [0.725, 0.83, 0.749], "by_temperature_w_per_m_k": {"100 K": 0.402, "150 K": 0.547, "200 K": 0.65, "250 K": 0.72, "300 K": 0.768, "400 K": 0.826, "500 K": 0.858, "600 K": 0.877}}, "dielectric_response": {"method": "Perturbation theory in r²SCAN+rVV10 by our DFT code, on a shifted 2×2×2 mesh, with the ions' part from the harmonic modes at Γ. One soft mode can dominate that part in a cell.", "known_error": "These weren't themselves checked against measurements. In 356 oxide cells both constants were a median 2% above those of a method in VASP, whose static constant erred by about 25% against measured oxides. That one was 1.6 to 1.8 times too high for five of nine films with much La or Zr, and only 0.4 to 0.6 of the four highest measured constants, those of Nb₂O₅, SrTa₂O₆, LaLuO₃ and a bismuth borate.", "electronic_dielectric_constant": 3.88, "static_dielectric_constant": 22.1, "mean_born_charges_e": {"Al": 2.67, "La": 4.05, "O": -2.4, "Sc": 3.62, "Zr": 4.82}}, "run_times": ["r²SCAN+rVV10 relaxation, perturbation theory with a field and Allen–Feldman sums in our DFT code (98 atoms): 610 s on 16 vCPUs (AMD EPYC)."]}